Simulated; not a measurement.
{"formula": "Ba3MnSb2O9", "space_group": "P-3m1", "property": "magnetic ordering temperature, exchange couplings and magnons", "method": {"name": "r²SCAN+U (U = 1.7 eV on Mn) fit to collinear orders' energies, with a classical Monte Carlo", "program": "The DFT code and UppASD 6.0.2", "known_error": "On oxides and fluorides with a U it was mostly too low, and came within a quarter of the measured ordering temperature for 7 of 9 in our first test but only 1 of 11 in a second, where it gave 0.1 to 2 times the measured one, and it was far too high for a ferromagnetic iodide."}, "notes": ["These values belong to the calculated collinear order, which may well not be the real one, and another order would have others.", "The couplings are from the energies of collinear orders, with the relaxed crystal held. 6 runs were made, in cells of up to 30 atoms. The k-meshes have 90 to 144 points.", "The model leaves out anisotropy, which can hold a collinear order against a small gain.", "The Curie–Weiss temperature is much rougher than an ordering temperature, and can have the wrong sign where couplings compete.", "A coupling's neighbours are the number of such pairs that an atom of its first site has, on average.", "With the same couplings, quantum spins S would have mean-field and Curie–Weiss temperatures (S + 1)/S times as large as these classical ones.", "With a U the couplings and magnons may still be too strong. Classical spins order too low, which can hide that in the temperature.", "The values leave out spin–orbit coupling.", "The remaining notes are on the crystal's structure and ground state.", "A non-collinear magnetic order, of which none was calculated, may be lower.", "In our tests on oxides of divalent Mn or Ni, the gap in r²SCAN with a U was mostly too narrow, by up to 1.8 eV.", "r²SCAN+U can choose the wrong magnetic order, or give one to a crystal that really has none."], "caution": "Some of these results are doubtful; see the notes after them.", "structure": {"cell": {"a": 5.817, "c": 7.161}, "sites": [["Ba", "1a", 0, 0, 0], ["Ba", "2d", "1/3", "2/3", 0.3432], ["Mn", "1b", 0, 0, 0.5], ["Sb", "2d", "1/3", "2/3", 0.8299], ["O", "3e", 0.5, 0, 0], ["O", "6i", 0.172, 0.828, 0.6796]], "relaxed_in": "r²SCAN+U (U = 1.7 eV on Mn)", "starting_structure": "a calculated one from the Alexandria database"}, "values": {"neel_temperature_K": null, "mean_field_temperature_K": null, "curie_weiss_temperature_K": -111, "model_keeps_the_order": false, "magnon_bandwidth_meV": null, "mean_spins_with_what_they_induce_μB": {"Mn": 5.0}, "chief_couplings": [{"pair": "Mn–Mn", "distance_Å": 5.82, "neighbours": 6, "spins": "67% opposed", "J_meV": -4.53}, {"pair": "Mn–Mn", "distance_Å": 7.16, "neighbours": 2, "spins": "opposed", "J_meV": -0.8}, {"pair": "Mn–Mn", "distance_Å": 9.23, "neighbours": 12, "spins": "33% opposed", "J_meV": 0.01}]}, "ground_state": {"method": "r²SCAN+U", "program": "dft", "energy_above_hull_meV_per_atom": 0, "magnetic_order": "antiferromagnetic"}, "notes_on_the_results": {"notes": ["They are fitted to E = −Σ J e·e over pairs of unit vectors, so a positive J favours parallel spins. There are 3 couplings, out to 9.2 Å, which take in those of longer bonds. They have as many terms as there are energies, so nothing tests the fit. In this method it is a metal, whose couplings can reach much further than these cells show, so the fit is rougher than an insulator's.", "All of one atom's couplings add up to: Mn +10.7 meV. In such a sum each counts as positive where it favours this order. In the model, parallel spins lie 20 meV per spin above this order, with the structure held.", "Cooled in UppASD, the model ends in a spiral or canted state, 2.3 meV per spin below this order. That gain is 29.8% of the cooled state's energy. In that state the Mn–Mn pairs at 5.82 Å that are parallel in this order have a mean cosine of −0.50, and the Mn–Mn pairs at 5.82 Å that are opposed in this order have a mean cosine of −0.50.", "In a classical Monte Carlo (UppASD) the cooled state orders at 28 K, against 59 K in mean field. Since that state isn't the collinear order that was calculated, neither of its temperatures is given as a value."]}, "run_times": {"this_property": ["r²SCAN+U single point, 6 runs (30 atoms, spin-polarised): from 15 s (144 k-points) to 33 s (108 k-points) on 16 vCPUs (AMD EPYC), summing to 2.6 min.", "UppASD, classical Heisenberg Monte Carlo temperature scan with the model's ground state (2 spins and 20 couplings per cell, supercells of some thousands of spins): 58 s on 16 vCPUs (AMD EPYC).", "Together these used 57 vCPU-minutes."]}}